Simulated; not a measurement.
{"material": "Cu(111) on TiN(110) (rock salt structure)", "family": "metal films on conducting carbides and nitrides", "design": {"metal": "Cu(111)", "substrate": "TiN(110)"}, "interface": "Cu(111) on TiN(110) (rock salt structure)", "metal_structure": "fcc", "model": "A clean film on a clean face, at 0 K. It is strained to a common cell with at least six of its atoms to a layer, and never to a smaller one or a multiple of that, even where the two lattices match, so it usually meets the face at many different sites. The work of adhesion is the work to part them, or twice the metal's surface energy if that is less. The contact angle follows from it by the Young–Dupré equation.", "method": "r²SCAN+rVV10 with PAW at 450 eV, in the DFT code. The learned potential PET-MAD searched for the face's reconstruction and the film's placing, and DFT relaxed the lowest that it found, with the ceramic's lower half held and the film's outer layers rigid. There is no dipole correction. Each material's crystal and surface energy, and an insulator's band edges, were calculated once beforehand, and aren't among this design's timed runs.", "check_against_measurements": {"summary": "The work of adhesion was compared with published wetting, mostly read at second hand (Samsonov 1980, Xiao 1996, Nicholas 1998, Frage 2002, and others). Nearly all is of liquid drops, whose works were divided by 0.78, the median ratio of the liquids' measured tensions to the calculated surface energies. Only six pairs on these crystals were scored, too few for a verdict. Changes between Ag, Cu, Co and Ni on TiN were 0.89 J/m² off, against 1.68 for predicting none. The one change of substrate was 2.7 J/m² off, against a single doubtful angle for Co on ZrN, so the least change is supported only for a change of metal. On TiN and TiC, Ag, Cu, Co and Sn came out 0.5 to 1.2 J/m² too high. Pairs that reacted in the laboratory or were disputed were left out, though some are allowed here, such as Co on TiC. The angle was not scored, and the height is unchecked. Those six are all on the rock salt structure. Two that were found later, Cu on Mo₂C and Ag on Ti₂SnC, were missed by 0.1 and 0.2 J/m². The second was calculated to wet fully, so its value is just twice silver's surface energy. The other structures are unchecked, as are films of Sb, Bi and compounds.", "properties": {"work of adhesion": {"bar": "missed, with an error in a change of 1.30 J/m² where at most 0.45 was allowed, on 4 independent changes where 8 were needed", "least_change_taken_as_resolved": "1.5 J/m²"}}}, "work_of_adhesion_J_per_m2": 2.67, "work_to_part_J_per_m2": 2.67, "work_to_part_before_sides_relax_J_per_m2": 3.05, "work_to_part_by_PET_MAD_J_per_m2": 2.33, "contact_angle_degrees": 64, "metal_surface_energy_J_per_m2": 1.85, "ceramic_surface_energy_mean_of_both_faces_J_per_m2": 3.23, "first_layer_above_highest_ceramic_atom_angstrom": 2.13, "first_layer_to_nearest_ceramic_atom": {"Cu–Ti": {"least_angstrom": 2.46, "mean_angstrom": 2.67}, "Cu–N": {"least_angstrom": 2.05, "mean_angstrom": 2.62}}, "in_the_top_angstrom_of_a_cell_of_the_bare_face": "1 N and 1 Ti", "area_angstrom2": 63.1, "film_principal_strains": [-0.0112, -0.0312], "angle_as_laid_between_film_shortest_in_plane_bond_and_face_shortest_repeat_degrees": 25.2, "k_mesh": [4, 3, 1], "structure_relaxed_by_PET_MAD": {"cell_angstrom": [[-5.975, 4.225, 0.0], [-2.988, -8.45, 0.0], [0.0, 0.0, 26.847]], "elements": ["Ti", "Ti", "Ti", "Ti", "Ti", "N", "N", "N", "N", "N", "Ti", "Ti", "Ti", "Ti", "Ti", "N", "N", "N", "N", "N", "Ti", "Ti", "Ti", "Ti", "Ti", "N", "N", "N", "N", "N", "Ti", "Ti", "Ti", "Ti", "Ti", "N", "N", "N", "N", "N", "Ti", "Ti", "Ti", "Ti", "Ti", "N", "N", "N", "N", "N", "Ti", "Ti", "Ti", "Ti", "Ti", "N", "N", "N", "N", "N", "Cu", "Cu", "Cu", "Cu", "Cu", "Cu", "Cu", "Cu", "Cu", "Cu", "Cu", "Cu", "Cu", "Cu", "Cu", "Cu", "Cu", "Cu", "Cu", "Cu", "Cu", "Cu", "Cu", "Cu", "Cu", "Cu", "Cu", "Cu", "Cu", "Cu", "Cu", "Cu", "Cu", "Cu", "Cu", "Cu", "Cu", "Cu", "Cu", "Cu", "Cu", "Cu", "Cu", "Cu", "Cu", "Cu", "Cu", "Cu"], "positions_angstrom": [[-4.482, -2.113, 5.639], [-4.482, 2.112, 5.639], [-1.494, -2.113, 5.639], [-4.482, -6.338, 5.639], [-7.469, -2.113, 5.639], [-4.482, -4.224, 5.5], [-4.482, 0.001, 5.5], [-1.494, -4.224, 5.5], [-1.494, 0.001, 5.5], [-7.469, -4.224, 5.5], [-5.976, -4.225, 6.86], [-5.976, -0.0, 6.86], [-2.988, -4.225, 6.86], [-2.988, -0.0, 6.86], [-0.001, -0.0, 6.86], [-5.975, -2.113, 6.949], [-5.975, 2.112, 6.949], [-2.988, -2.113, 6.949], [-2.988, 2.112, 6.949], [-2.988, -6.338, 6.949], [-4.482, -2.112, 8.447], [-4.482, 2.113, 8.447], [-1.494, -2.112, 8.447], [-4.482, -6.338, 8.447], [-7.469, -2.112, 8.447], [-4.482, -4.225, 8.447], [-4.482, -0.0, 8.447], [-1.494, -4.225, 8.447], [-1.494, 0.0, 8.447], [-7.469, -4.225, 8.447], [-5.974, -4.219, 9.959], [-5.981, -0.004, 9.958], [-2.989, -4.224, 9.977], [-2.99, 0.0, 9.957], [-0.002, 0.004, 9.956], [-5.974, -2.112, 9.951], [-5.974, 2.113, 9.945], [-2.984, -2.114, 9.957], [-2.987, 2.114, 9.945], [-2.99, -6.334, 9.957], [-4.482, -2.115, 11.518], [-4.484, 2.114, 11.474], [-1.49, -2.116, 11.515], [-4.491, -6.334, 11.517], [-7.473, -2.109, 11.518], [-4.485, -4.224, 11.481], [-4.482, -0.002, 11.45], [-7.467, -0.004, 11.482], [-1.495, -0.001, 11.471], [-7.47, -4.225, 11.45], [-5.997, -4.217, 12.83], [-5.952, -0.006, 12.828], [-2.99, -4.228, 12.862], [-3.004, -0.014, 12.828], [-5.961, 4.238, 12.826], [-5.973, -2.112, 12.928], [-5.978, 2.106, 12.885], [-2.973, -2.089, 12.886], [-5.967, -6.329, 12.891], [-2.998, -6.358, 12.889], [-6.712, 1.056, 15.144], [-8.731, 2.435, 14.909], [-8.949, 0.014, 15.337], [-9.169, -2.421, 14.919], [-6.494, 3.518, 15.221], [-10.641, 3.955, 15.162], [-10.978, 1.382, 14.968], [-11.185, -1.039, 15.137], [-8.42, 4.945, 15.214], [-6.922, -1.374, 15.006], [-13.237, 0.288, 15.163], [-10.453, 6.347, 14.372], [-5.842, 2.202, 17.183], [-7.88, 3.597, 17.223], [-8.089, 1.185, 17.246], [-8.339, -1.342, 17.217], [-8.611, -3.767, 17.22], [-9.847, 5.041, 17.221], [-10.098, 2.542, 17.13], [-10.375, 0.106, 17.247], [-10.571, -2.353, 17.203], [-12.088, 3.955, 17.201], [-12.34, 1.506, 17.153], [-12.599, -0.985, 17.189], [-5.044, 3.366, 19.292], [-7.035, 4.774, 19.292], [-7.284, 2.31, 19.292], [-7.533, -0.155, 19.292], [-7.782, -2.62, 19.292], [-9.027, 6.183, 19.292], [-9.276, 3.718, 19.292], [-9.525, 1.254, 19.292], [-9.774, -1.211, 19.292], [-11.268, 5.127, 19.292], [-11.517, 2.662, 19.292], [-11.766, 0.197, 19.292], [-6.703, 1.019, 21.347], [-8.695, 2.427, 21.347], [-8.944, -0.038, 21.347], [-9.193, -2.502, 21.347], [-6.454, 3.484, 21.347], [-10.687, 3.836, 21.347], [-10.936, 1.371, 21.347], [-11.185, -1.094, 21.347], [-8.446, 4.892, 21.347], [-6.952, -1.446, 21.347], [-13.176, 0.315, 21.347], [-10.438, 6.3, 21.347]]}, "structure_relaxed_by_DFT": {"cell_angstrom": [[-5.975, 4.225, 0.0], [-2.988, -8.45, 0.0], [0.0, 0.0, 26.847]], "elements": ["Ti", "Ti", "Ti", "Ti", "Ti", "N", "N", "N", "N", "N", "Ti", "Ti", "Ti", "Ti", "Ti", "N", "N", "N", "N", "N", "Ti", "Ti", "Ti", "Ti", "Ti", "N", "N", "N", "N", "N", "Ti", "Ti", "Ti", "Ti", "Ti", "N", "N", "N", "N", "N", "Ti", "Ti", "Ti", "Ti", "Ti", "N", "N", "N", "N", "N", "Ti", "Ti", "Ti", "Ti", "Ti", "N", "N", "N", "N", "N", "Cu", "Cu", "Cu", "Cu", "Cu", "Cu", "Cu", "Cu", "Cu", "Cu", "Cu", "Cu", "Cu", "Cu", "Cu", "Cu", "Cu", "Cu", "Cu", "Cu", "Cu", "Cu", "Cu", "Cu", "Cu", "Cu", "Cu", "Cu", "Cu", "Cu", "Cu", "Cu", "Cu", "Cu", "Cu", "Cu", "Cu", "Cu", "Cu", "Cu", "Cu", "Cu", "Cu", "Cu", "Cu", "Cu", "Cu", "Cu"], "positions_angstrom": [[-4.482, -2.113, 5.639], [-4.482, 2.112, 5.639], [-1.494, -2.113, 5.639], [-4.482, -6.338, 5.639], [-7.469, -2.113, 5.639], [-4.482, -4.224, 5.5], [-4.482, 0.001, 5.5], [-1.494, -4.224, 5.5], [-1.494, 0.001, 5.5], [-7.469, -4.224, 5.5], [-5.976, -4.225, 6.86], [-5.976, -0.0, 6.86], [-2.988, -4.225, 6.86], [-2.988, -0.0, 6.86], [-0.001, -0.0, 6.86], [-5.975, -2.113, 6.949], [-5.975, 2.112, 6.949], [-2.988, -2.113, 6.949], [-2.988, 2.112, 6.949], [-2.988, -6.338, 6.949], [-4.482, -2.112, 8.447], [-4.482, 2.113, 8.447], [-1.494, -2.112, 8.447], [-4.482, -6.338, 8.447], [-7.469, -2.112, 8.447], [-4.482, -4.225, 8.447], [-4.482, 0.0, 8.447], [-1.494, -4.225, 8.447], [-1.494, 0.0, 8.447], [-7.469, -4.225, 8.447], [-5.974, -4.222, 9.979], [-5.976, -0.004, 9.98], [-2.986, -4.226, 9.987], [-2.988, -0.006, 9.978], [0.002, 0.004, 9.978], [-5.974, -2.113, 9.948], [-5.977, 2.112, 9.936], [-2.983, -2.115, 9.952], [-2.986, 2.112, 9.937], [-2.99, -6.337, 9.952], [-4.476, -2.12, 11.504], [-4.484, 2.113, 11.469], [-1.483, -2.116, 11.507], [-4.49, -6.334, 11.504], [-7.471, -2.106, 11.504], [-4.484, -4.226, 11.476], [-4.48, -0.004, 11.452], [-7.465, 0.0, 11.478], [-1.493, -0.0, 11.467], [-7.468, -4.222, 11.453], [-5.995, -4.21, 12.839], [-5.95, -0.019, 12.838], [-2.988, -4.229, 12.866], [-3.001, -0.008, 12.841], [-5.96, 4.24, 12.842], [-5.972, -2.112, 12.923], [-5.971, 2.104, 12.873], [-2.975, -2.094, 12.878], [-5.979, -6.331, 12.863], [-2.996, -6.355, 12.882], [-6.702, 1.061, 15.152], [-8.717, 2.445, 14.889], [-8.941, 0.023, 15.325], [-9.164, -2.418, 14.902], [-6.484, 3.522, 15.236], [-10.633, 3.966, 15.172], [-10.972, 1.396, 14.969], [-11.174, -1.024, 15.166], [-8.416, 4.951, 15.235], [-6.915, -1.374, 15.011], [-13.235, 0.282, 15.173], [-10.438, 6.351, 14.352], [-5.846, 2.203, 17.196], [-7.883, 3.597, 17.222], [-8.093, 1.189, 17.235], [-8.345, -1.341, 17.202], [-8.614, -3.76, 17.225], [-9.852, 5.045, 17.231], [-10.1, 2.545, 17.122], [-10.373, 0.112, 17.244], [-10.573, -2.348, 17.201], [-12.093, 3.956, 17.208], [-12.342, 1.507, 17.154], [-12.604, -0.987, 17.195], [-5.05, 3.363, 19.282], [-7.042, 4.771, 19.282], [-7.291, 2.306, 19.282], [-7.54, -0.158, 19.282], [-7.789, -2.623, 19.282], [-9.034, 6.18, 19.282], [-9.283, 3.715, 19.282], [-9.532, 1.25, 19.282], [-9.781, -1.214, 19.282], [-11.275, 5.123, 19.282], [-11.524, 2.659, 19.282], [-11.773, 0.194, 19.282], [-6.71, 1.016, 21.338], [-8.702, 2.424, 21.338], [-8.951, -0.041, 21.338], [-9.2, -2.505, 21.338], [-6.461, 3.48, 21.338], [-10.694, 3.832, 21.338], [-10.943, 1.368, 21.338], [-11.192, -1.097, 21.338], [-8.453, 4.889, 21.338], [-6.959, -1.449, 21.338], [-13.183, 0.311, 21.338], [-10.445, 6.297, 21.338]]}, "run_times": ["search of a film's placings with PET-MAD (108 atoms): 70 s on 16 vCPUs (AMD EPYC).", "r²SCAN+rVV10 relaxation of a slab, 5 runs (48 to 108 atoms): 26 to 852 s each on 16 vCPUs (AMD EPYC, Intel Xeon)."]}